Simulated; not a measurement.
{"formula": "CoI2", "space_group": "P-3m1", "property": "the band gap as a Kohn–Sham gap plus an explicit derivative discontinuity", "method": {"name": "the GLLB-SC potential, starting from the crystal as relaxed in r²SCAN+U+rVV10 (U = 2.3 eV on Co)", "program": "GPAW 26.7.0", "in_general": "Kuisma and colleagues' potential (2010) models exact exchange, and jumps when an electron is added. It runs self-consistently on the ground state's structure, in any antiferromagnetic order, without spin–orbit coupling. Against measured gaps (Tran and Blaha's list, 2017), at measured cells, ours err by 0.35 eV without bias for 29 common s–p semiconductors. They average 0.8 eV too high for 19 wide-gap insulators, and 0.9 too low for four copper(I) compounds. GPAW gives the levels and the discontinuity, and our own scripts find the band edges. Any check in JDFTx uses pseudopotentials from an atomic solver of our own, since it can't read GPAW's files."}, "structure": {"cell": {"a": 4.039, "c": 6.642}, "sites": [["Co", "1a", 0, 0, 0], ["I", "2d", "1/3", "2/3", 0.2357]], "relaxed_in": "r²SCAN+U+rVV10 (U = 2.3 eV on Co)", "starting_structure": "a calculated one from the Materials Project"}, "values": {"band_gap_in_GLLB-SC_in_eV": null, "excess_of_the_least_direct_gap_over_the_band_gap_in_GLLB-SC_in_eV": null}, "notes_on_the_results": {"notes": ["Band gap in GLLB-SC, by GPAW, on the structure and in the magnetic order that r²SCAN+U+rVV10 gave: not settled, since the electrons did not reach self-consistency."]}, "run_times": {"this_calculation": ["GPAW, GLLB-SC ground state and band-edge search, with its SCF unconverged (6 atoms, 72 k-points, spin-polarised): 5.1 min on 16 vCPUs (AMD EPYC)."]}}